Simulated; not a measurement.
{"formula": "AgPd2(PO4)2", "space_group": "Fddd", "property": "lattice thermal conductivity", "of": {"temperature_K": 600}, "method": {"name": "the phonons' Boltzmann equation with three-phonon, four-phonon and isotope scattering but none by electrons or spins, and wave-like tunnelling between branches, on forces from r²SCAN", "program": "The DFT code, phono3py 4.13 and FourPhonon 1.3, with our own scripts for the force constants", "known_error": "In our test on six metals, against the lattice's part in published calculations that have the electrons' scattering, three came within 15% and three were about 2 to 4 times too high, and four carbides and nitrides that we checked for their high values were 4 to 9 times too high."}, "notes": ["The crystal is taken as perfectly ordered, and any mixing of its elements on one kind of site, as in a solid solution, would usually lower the conductivity, and greatly if their masses differ widely.", "The conductivity is a mean over directions, for the perfect lattice as it is at 0 K, whether or not that survives to this temperature.", "The force constants were fitted to the forces in 52 randomly displaced supercells, without the long-range forces of Born charges, which need a gap.", "The forces are those of the ferromagnetic state that was calculated, at 0 K. Heat that the spins carry is left out, and so is their scattering of phonons. That scattering would lower the lattice's part, above all where the spins are disordered.", "In r²SCAN the crystal has no gap, or one of under 0.1 eV. Heat that electrons carry, which is most of a good metal's, is left out, and so is their scattering of phonons. In our test, InAs, InSb and black phosphorus, whose calculated gaps are under 0.1 eV, came within 13% of their measured conductivities. Cu, TiC and θ-TaN came within 15% of the lattice's part in published calculations that have that scattering, but W was 4 times as high. Al was about 2 to 3.5 times as high as published even without it. TiN, HfN, TaC and NbC, which were checked for their high values, were 4 to 9 times as high as published lattice parts.", "The strongest bonds set the cubic forces' share, which says little of a loosely held atom.", "The carriers' medians are weighted by the heat that each mode carries, and that of the free path needn't be the product of the other two. These medians follow whichever modes still carry the heat, so more scattering can raise them.", "Branches are counted from the lowest at each wavevector.", "The phonons' mesh has 252 wavevectors, and a listed mode's share of the heat is that of all its equivalent wavevectors together. The modes nearest Γ also stand for the longer waves that the mesh misses, so their shares, and those of the lowest frequencies, depend on the mesh. The four-phonon rates are sampled at random, so the lifetime and share of a mode that is scattered mostly that way can be far off.", "Tunnelling between branches is in the conductivity, and is left out of the shares of the heat and of the medians.", "An element's sites are numbered in the order in which the structure lists them.", "The heat capacity and the diffusivity too are the vibrations' alone.", "The supercells' electrons are smeared by 0.2 eV, which weakens any anomaly that comes from the Fermi surface.", "Wavevectors q are in the reciprocal axes of the conventional cell.", "The remaining notes are on the crystal's structure and ground state.", "Without a U, r²SCAN can turn an insulating oxide or halide with moments into a metal.", "r²SCAN can give a metal moments that are too large, or that the real one lacks, and can choose the wrong order."], "caution": "Some of these results are doubtful; see the notes after them.", "structure": {"origin_choice": 2, "cell": {"a": 6.929, "b": 11.041, "c": 16.104}, "sites": [["Ag", "8a", 0.125, 0.125, 0.125], ["Pd", "16d", 0.5, 0.5, 0.5], ["P", "16g", 0.125, 0.125, 0.3321], ["O", "32h", 0.0558, 0.3714, 0.2229], ["O", "32h", 0.1238, 0.0089, 0.3869]], "relaxed_in": "r²SCAN", "starting_structure": "a guess, made by putting other elements into another crystal's structure, and relaxing or resizing it with learned potentials"}, "values": {"conductivity_W_per_m_K": 2.7, "conductivity_by_axis_W_per_m_K": {"a": 3.6, "b": 1.9, "c": 2.6}, "isotopically_pure_conductivity_W_per_m_K": 2.7, "conductivity_in_100_nm_grains_W_per_m_K": 2.1, "conductivity_by_axis_within_one_100_nm_grain_W_per_m_K": {"a": 2.9, "b": 1.5, "c": 2.0}, "frequency_below_which_heat_is_carried_in_100_nm_grains_cm-1": {"50%": 60, "90%": 195}, "percent_of_heat_by_the_lowest_three_branches_in_100_nm_grains": 63, "lattice_thermal_diffusivity_mm2_per_s": 0.88, "isochoric_heat_capacity_MJ_per_m3_K": 3.09, "heat_carriers": {"median_free_path_nm": 23, "median_speed_km_per_s": 2.7, "median_lifetime_ps": 8.0, "percent_of_heat_capacity_that_carries_half_the_heat": 0.47}, "frequency_below_which_heat_is_carried_cm-1": {"50%": 50, "90%": 173}, "percent_of_heat_by_frequency_cm-1": {"0 to 50": 49, "50 to 100": 27, "100 to 150": 9, "150 to 200": 7, "200 to 250": 2, "250 to 300": 2, "over 300": 3}, "percent_of_heat_by_branch": {"1": 26, "2": 21, "3": 24, "4": 2, "5": 1, "6": 1, "7 to 78": 24}, "modes_that_carry_the_most_heat": [{"branch": 3, "at": "q = (1/7, 0, 0)", "equivalent_wavevectors": 2, "frequency_cm-1": 35, "speed_km_per_s": 5.0, "lifetime_ps": 35, "percent_of_heat": 6.4}, {"branch": 2, "at": "q = (0, 0, 1/3)", "equivalent_wavevectors": 2, "frequency_cm-1": 22, "speed_km_per_s": 3.0, "lifetime_ps": 62, "percent_of_heat": 4.0}, {"branch": 1, "at": "q = (1/7, 0, 0)", "equivalent_wavevectors": 2, "frequency_cm-1": 20, "speed_km_per_s": 2.9, "lifetime_ps": 49, "percent_of_heat": 3.1}, {"branch": 3, "at": "q = (1/7, 0, 1/3)", "equivalent_wavevectors": 4, "frequency_cm-1": 52, "speed_km_per_s": 4.9, "lifetime_ps": 9.5, "percent_of_heat": 3.0}, {"branch": 3, "at": "q = (0, 0, 1/3)", "equivalent_wavevectors": 2, "frequency_cm-1": 42, "speed_km_per_s": 5.9, "lifetime_ps": 12, "percent_of_heat": 3.0}, {"branch": 3, "at": "q = (0, 1/3, 1/3)", "equivalent_wavevectors": 4, "frequency_cm-1": 60, "speed_km_per_s": 4.1, "lifetime_ps": 9.4, "percent_of_heat": 2.8}, {"branch": 1, "at": "q = (0, 0, 1/3)", "equivalent_wavevectors": 2, "frequency_cm-1": 20, "speed_km_per_s": 2.8, "lifetime_ps": 47, "percent_of_heat": 2.6}, {"branch": 2, "at": "q = (1/7, 0, 1/3)", "equivalent_wavevectors": 4, "frequency_cm-1": 31, "speed_km_per_s": 3.2, "lifetime_ps": 19, "percent_of_heat": 2.6}], "heat_capacity_weighted_anharmonic_linewidth_percent_of_frequency": 3.7, "cubic_forces_at_classical_thermal_displacements_percent_of_harmonic": 20, "four_phonon_percent_of_heat_carrying_phonons_scattering": 22, "tunnelling_percent_of_conductivity": 21}, "ground_state": {"method": "r²SCAN", "program": "dft", "energy_above_hull_meV_per_atom": 0, "magnetic_order": "ferromagnetic"}, "notes_on_the_results": {"notes": ["Its phonons live so long that scattering by electrons, which is left out, may well dominate. So the conductivity may be several times too high, and fall too fast with temperature.", "The conductivity would be 26% higher without four-phonon scattering, and 2% higher in the relaxation-time approximation.", "Our own correction for the longest sound waves, which phono3py's mesh samples poorly, gives 13% of the conductivity.", "The grains' walls are taken to scatter every phonon. The conductivity in grains includes 0.57 W/(m K) of tunnelling, which was calculated again with the walls' scattering added to the modes' widths. The values by axis within one grain include tunnelling.", "Tunnelling isn't calculated again for the mean values without four-phonon scattering and with one isotope of each element, but is held at 0.57 W/(m K).", "By the fitted force constants, the lowest optical mode at Γ is 74 cm⁻¹, moving the atoms mostly along a, with 46% of its kinetic energy on O (27% on O1 and 19% on O2), 38% on Ag and 16% on P; and the lowest mode of the waves that double the cell, at the zone-boundary point q = (0, 0, 1), is 47 cm⁻¹, with 37% of its kinetic energy on Ag, 26% on Pd, 25% on O (14% on O2 and 11% on O1) and 12% on P. A mode can be low because its atoms are heavy, so these shares needn't show which atom is held most loosely.", "A separate calculation of its harmonic spectrum, by frozen waves, found no imaginary mode at its own wavevectors.", "The remaining notes are on the crystal's structure and ground state.", "The ground state's Fermi level lies about 0.3 eV below a gap of about 0.8 eV, with 2 holes between them for every 26 atoms."]}, "run_times": {"this_property": ["Drawing of randomly displaced supercells: 3 s on 4 vCPUs (AMD EPYC).", "r²SCAN single point, 58 runs (spin-polarised): from 56 s (78 atoms, 3×3×3 k-mesh) to 8.6 min (130 atoms, 48 k-points) on 16 vCPUs (AMD EPYC), summing to 2.8 h.", "phono3py and FourPhonon, phonon Boltzmann transport with three-phonon scattering and randomly sampled four-phonon processes, after a fit of force constants to given forces (26 atoms, 252 three-phonon q-points): 4.1 min on 16 vCPUs (Intel Xeon).", "Together these used 46 vCPU-hours."]}}